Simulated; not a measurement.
{"formula": "Mn2Rh9Pd", "space_group": "P4/mmm", "property": "plasma frequency and Fermi velocity", "method": {"name": "r²SCAN", "program": "The DFT code and BoltzTraP2 26.3.1", "known_error": "In our tests on 28 metals, its plasma frequencies missed the measured ones by 13% in the median and were mostly too high, most of all in the magnets Fe and FeSn, at 1.7 and 2.6 times the measured."}, "notes": ["BoltzTraP2 interpolated the bands from 2825 irreducible k-points. The sums over the Fermi surface are at 300 K, without spin–orbit coupling. The plasma frequency is Drude's, unscreened. All electrons are taken to have one mean free path λ, which isn't calculated. Correlations that make electrons heavier are left out.", "These are the figures of the magnetic order that is given, and can change much with that order.", "The remaining notes are on the crystal's structure and ground state.", "r²SCAN can give a metal moments that are too large, or that the real one lacks, and can choose the wrong order."], "values": {"plasma_frequency_eV": 4.34, "rms_fermi_velocity_1e5_m_per_s": 2.9, "resistivity_times_mean_free_path_1e-16_ohm_m2": 8.38, "lowest_plasma_frequency_eV": 3.07, "highest_plasma_frequency_eV": 4.85, "resistivity_times_mean_free_path_along_best_axis_1e-16_ohm_m2": 6.86, "resistivity_times_mean_free_path_along_worst_axis_1e-16_ohm_m2": 15.0}, "structure": {"cell": {"a": 3.803, "c": 11.462}, "sites": [["Mn", "2g", 0, 0, 0.3336], ["Rh", "1c", 0.5, 0.5, 0], ["Rh", "2e", 0, 0.5, 0.5], ["Rh", "2h", 0.5, 0.5, 0.3347], ["Rh", "4i", 0, 0.5, 0.1692], ["Pd", "1a", 0, 0, 0]], "relaxed_in": "r²SCAN", "starting_structure": "a calculated one from the Alexandria database"}, "ground_state": {"method": "r²SCAN", "program": "dft", "energy_above_hull_meV_per_atom": 66, "magnetic_order": "antiferromagnetic"}, "notes_on_the_results": {"notes": ["The plasma frequency is 4.85 eV in the ab plane and 3.07 along c, with a root mean square of 4.34. On their own k-mesh, these sums have 1.19 states per eV and atom at the Fermi level.", "The resistivity times λ is 6.86 × 10⁻¹⁶ Ω m² in the ab plane and 15.0 along c, with a harmonic mean of 8.38."]}, "run_times": {"this_property": ["r²SCAN single point with band energies, 36 runs (24 atoms, 324 k-points, spin-polarised): from 33 s (bands at 77 k-points) to 4.6 min (bands at 202 k-points) on 16 vCPUs, summing to 86 min.", "BoltzTraP2, band interpolation and Boltzmann transport, 6 runs (24 atoms, 60 bands): from 10 s (77 irreducible k-points) to 2.0 min (2,825 irreducible k-points) on 4 vCPUs (AMD EPYC), summing to 3.7 min.", "Together these used 23 vCPU-hours."]}}